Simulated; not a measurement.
{"title": "HF breaking its H–F bond, on bare θ-TaN(0001), ending in Ta", "sort": "an etchant's dissociation", "process": "chemical etching, by neutral molecules or atoms in a vacuum, with no ions, light or solvent", "equation": "the surface + HF(g) → F (on 3 Ta) + H (on 3 Ta)", "notation": "A star marks an atom that is bound to the rest of the solid, a dot a dangling bond, and (g) one molecule or atom in the gas.", "surface": "bare θ-TaN(0001), ending in Ta.", "molecules": ["HF, hydrogen fluoride"], "series": [{"series": "A molecule breaks one of its bonds on a bare surface (the surface: bare θ-TaN(0001), ending in Ta)", "what_changes": "the etchant", "here": "HF"}, {"series": "A molecule breaks one of its bonds on a bare surface (the etchant: HF)", "what_changes": "the surface and its site", "here": "bare θ-TaN(0001), ending in Ta"}], "method": {"slab": "The slab was cut from the bulk crystal, with 7 atomic layers, and Ta outermost on both sides. The lowest 3 are held at the bulk's places. For this record DFT relaxed all but the 36 held atoms of the slab's 84 (Ta₄₈N₃₆), in a periodic cell of 10.15 by 10.15 Å at 120° (0.89 nm²) that is 25 Å high.", "dft": "Plane-wave PAW DFT, with a cutoff of 570 eV (around which the plane waves fade out), a 3×3 mesh of k-points shifted from Γ by 0.5 and 0.5 of a step, Gaussian smearing of 0.2 eV and a dipole correction. Each gas is one molecule in a box, at the same cutoff. Structures were converged on r²SCAN+rVV10's own forces, to 0.03 eV/Å unless a doubt says otherwise, by our optimiser, in which a learned potential only chooses the next point. Each energy is then a single point with a search for lower electronic states, magnetic ones included. The values in rev-vdW-DF2 and RPBE are such single points on r²SCAN+rVV10's structures, and not those methods' own minima or saddles. RPBE has no dispersion term, so can put a state that dispersion binds, as it does a large adsorbed molecule, far too high.", "search": "Paths were searched with the potential PET-MAD (PET-MAD-S 1.6, learned from r²SCAN without spin), with D3(BJ) added. From 1 choice of reacting atoms it relaxed 80 poses with the bonds half made, tried to climb from 16 of them to saddles, and drove the bonds from 10 other starts, and found 10 paths, repeats included. One of the lowest paths was then tried in DFT. A lower path, or another reaction altogether, may exist. Any barrier between the gas and the path's start wasn't searched for in DFT. Beside those counts, a second search from 40 new starts, with another learned potential, offered DFT no further path. The lowest product was sought from poses of the whole gas, and then by 390 relaxations in another learned potential, with the fragments set down at random sites or as in like cases' products. DFT relaxed 3 of the forms that those searches gave. The times that are listed leave out those searches' runs on the potentials.", "zero_point_terms": "They are harmonic, from the vibrations of 9 atoms at and around the reacting bonds, with all the others held."}, "known_errors": ["This sort of step hasn't been checked against measurements. Where 17 saddles from the same search were set against experiments, mostly for small molecules on silicon and metals, r²SCAN+rVV10's energy from the gas was off by 0.38 eV on average (70% of their mean size), and too low in 16. In a related check of 14 measured bonds of H, O, Cl and I atoms to metals, r²SCAN+rVV10 overbound by a mean 12% (28% in the four with a halogen), where RPBE erred by 5%.", "In a random 44 steps with a whole barrier, a harder search from another seed moved that by a mean 0.04 eV (3%), and lowered no highest saddle by over 0.05 eV, but in two it found only a barrier 0.3 or 0.5 eV (5 or 48%) higher. Of eight with a partial or stray path, it lowered one by 1.05 eV (75% of those barriers' mean). Of 11 with no barrier, it gave a saddle in one. ", "Energies are electronic ones, extrapolated to no smearing, with no zero-point, thermal or entropy terms and no spin–orbit coupling. They hold for this slab and coverage, and the slab's size wasn't varied for this case."], "doubts": ["Some of these results are doubtful; see the notes after them."], "reacting_bonds": {"mechanism_searched": "One H–F bond parts. The halves were drawn towards open atoms of the surface, but are free to end anywhere, or to part further.", "site_and_mechanism": "with F drawn to Ta and H to Ta", "bonds_to_break": ["F85–H86"], "pairs_that_the_search_drew_together": ["Ta73–F85", "Ta74–H86"]}, "outcome": "No barrier was found along this path. DFT followed it downhill to the reacted state. It starts 0.47 eV below the reactants apart, with the gas's nearest atom 2.3 Å from one of the surface's. That took a rough scan of the bonds' lengths out of a shallow minimum, which rose by no more than 0.01 eV. The lowest product found is another form of F (on 3 Ta) + H (on 3 Ta).", "values": [{"quantity": "barrier from the path's start to its end", "definition": "No saddle was found, in r²SCAN+rVV10. The other methods didn't test that.", "eV": {"r²SCAN+rVV10": 0.0}}, {"quantity": "adsorption energy", "definition": "The energy of the path's start less that of the reactants apart. It's negative where the gas binds, before it reacts. Only places near the reacting sites were searched.", "eV": {"r²SCAN+rVV10": -0.47, "rev-vdW-DF2": -0.36, "RPBE": -0.05}, "agreement": "The slab's 2 methods with dispersion agree on the sign, and span 0.11 eV, or 23% of r²SCAN+rVV10's value. RPBE, without dispersion, has the same sign as r²SCAN+rVV10.", "zero_point_term_to_add_eV": {"r²SCAN+rVV10": 0.0}}, {"quantity": "reaction energy", "definition": "The energy of the path's end less that of the reactants apart. It's negative where the step releases energy. The product is the minimum in which this path ends, and may not be the lowest.", "eV": {"r²SCAN+rVV10": -3.8, "rev-vdW-DF2": -3.26, "RPBE": -2.68}, "agreement": "The slab's 2 methods with dispersion agree on the sign, and span 0.54 eV, or 14% of r²SCAN+rVV10's value. RPBE, without dispersion, has the same sign as r²SCAN+rVV10.", "zero_point_term_to_add_eV": {"r²SCAN+rVV10": 0.0}}, {"quantity": "reaction energy to the lowest product found", "definition": "The energy of the same bond's splitting, to the lowest product of a separate search over sites and conformers, which a learned potential proposed and DFT relaxed. No path to that product was calculated. This case's series take this value. In it F85 is bonded to Ta73, Ta82 and Ta83; H86 is bonded to Ta81, Ta77 and Ta74.", "eV": {"r²SCAN+rVV10": -3.95, "rev-vdW-DF2": -3.43, "RPBE": -2.85}, "agreement": "The slab's 2 methods with dispersion agree on the sign, and span 0.52 eV, or 13% of r²SCAN+rVV10's value. RPBE, without dispersion, has the same sign as r²SCAN+rVV10."}], "notes": ["In rev-vdW-DF2 the atoms' moments differ much from r²SCAN+rVV10's in the path's start.", "In RPBE the atoms' moments differ much from r²SCAN+rVV10's in the path's start."], "states": {"about": "All of these are r²SCAN+rVV10's, unless a key names another method. An atom's number is its place in the cell, and a bonded neighbour is any atom within about 1.3 times the sum of the covalent radii, which at a saddle can be a mere contact. Energies count from the surface before the step, with any arriving gas far away. Stiff vibrations are the harmonic ones above 1300 cm⁻¹, of the atoms around the reacting bonds alone. Atoms' moments are Hirshfeld's. Where a molecule has no bound empty level, its LUMO is a state of its box. A d band's centre is taken from 10 eV below the Fermi level to 5 eV above. The dipole is the whole cell's, and is positive where its positive end is on top.", "in_order": [{"state": "the surface before the step", "is": "a minimum", "bonded_neighbours_Å": {"Ta73": "N61 2.24, N70 2.24, N72 2.24", "Ta74": "N71 2.24, N61 2.24, N62 2.24"}, "bader_charges_e": {"Ta73": 0.79, "Ta74": 0.79}, "work_function_eV": 5.23, "d_band_centres_from_the_fermi_level_eV": {"Ta73": 0.51, "Ta74": 0.51}, "dipole_e_Å": 0.01}, {"state": "the arriving gas", "is": "a molecule of HF", "lengths_Å": {"F85–H86": 0.92}, "stiff_vibrations_per_cm": [4095], "bonded_neighbours_Å": {"F85": "H86 0.92", "H86": "F85 0.92"}, "bader_charges_e": {"F85": -0.72, "H86": 0.72}, "homo_lumo_gap_eV": {"r²SCAN+rVV10": 9.73}}, {"state": "the path's start", "is": "a minimum", "energy_eV": -0.47, "lengths_Å": {"F85–H86": 0.98, "Ta73–F85": 2.29, "Ta74–H86": 2.92}, "stiff_vibrations_per_cm": [2952], "bonded_neighbours_Å": {"Ta73": "N72 2.27, N70 2.27, N61 2.27, F85 2.29", "Ta74": "N62 2.23, N71 2.23, N61 2.24", "F85": "H86 0.98, Ta73 2.29", "H86": "F85 0.98"}, "bader_charges_e": {"Ta73": 0.92, "Ta74": 0.76, "F85": -0.78, "H86": 0.64, "sum over the atoms from the gas": -0.14}, "moments_muB": {"cell": 4.02, "Ta73": 0.21, "Ta74": 0.18, "F85": 0.03, "H86": 0.01}, "work_function_eV": 5.08, "dipole_e_Å": 0.08}, {"state": "the path's end", "is": "a minimum", "energy_eV": -3.8, "lengths_Å": {"F85–H86": 2.95, "Ta73–F85": 2.2, "Ta74–H86": 3.57}, "bonded_neighbours_Å": {"Ta73": "H86 2.03, F85 2.20, N61 2.21, N70 2.23, N72 2.23", "Ta74": "N61 2.22, N62 2.23, N71 2.25", "F85": "Ta76 2.19, Ta73 2.20, Ta84 2.20", "H86": "Ta73 2.03, Ta83 2.04, Ta82 2.04"}, "bader_charges_e": {"Ta73": 1.21, "Ta74": 0.83, "F85": -0.77, "H86": -0.57, "sum over the atoms from the gas": -1.35}, "work_function_eV": 5.03, "dipole_e_Å": 0.1, "other_bonds_since_the_reactants": "Ta73–H86, Ta76–F85, Ta82–H86, Ta83–H86 and Ta84–F85 formed"}]}, "structures": {"about": "Positions in Å of the reacting groups and the atoms that hold them, with the vacuum along +z. The minima and saddles are r²SCAN+rVV10's. The slab is periodic in its plane, so two bonded atoms may be printed a cell apart.", "the path's start": "N61 -1.70 5.85 13.19; N62 -1.69 8.79 13.17; N70 -4.22 4.40 13.19; N71 -4.23 7.33 13.18; N72 -1.69 2.93 13.19; Ta73 -2.54 4.39 14.71; Ta74 -2.54 7.33 14.64; Ta76 0.01 2.91 14.64; Ta82 -5.09 2.93 14.64; Ta83 -5.08 5.87 14.64; Ta84 -2.53 1.45 14.64; F85 -2.62 4.57 16.99; H86 -3.05 5.42 16.78", "the path's end": "N61 -1.69 5.86 13.19; N62 -1.69 8.79 13.18; N70 -4.23 4.40 13.19; N71 -4.23 7.33 13.18; N72 -1.69 2.93 13.21; Ta73 -2.53 4.42 14.64; Ta74 -2.53 7.32 14.64; Ta76 0.04 2.93 14.65; Ta82 -5.12 2.91 14.64; Ta83 -5.09 5.87 14.64; Ta84 -2.56 1.42 14.64; F85 -1.68 2.92 16.00; H86 -4.23 4.39 15.74"}, "notes_on_the_results": {"doubts": ["θ-TaN has the structure of WC, and isn't the usual hexagonal phase, ε. Barrier films are mostly cubic or amorphous.", "The program warned of the electronic state or energy of the surface before the step (unconfirmed nonmagnetic state)."]}, "run_times": ["search for the step's paths with the learned potential PET-MAD and D3(BJ) (86 atoms): 744 s on 16 vCPUs (AMD EPYC).", "starts for a second search with the learned potential PET-MAD and D3(BJ) (86 atoms): 374 s on 8 vCPUs (AMD EPYC).", "searches for saddles and their ends with a learned potential, and not DFT (86 atoms): 51 s on one shared H100.", "r²SCAN+rVV10 relaxation, with the learned potential PET-MAD choosing the steps, 5 runs (84 to 86 atoms): 292 to 641 s each on 16 vCPUs (AMD EPYC 9755, Intel Xeon, Intel Xeon 6975P-C).", "r²SCAN+rVV10 single point, with a search for lower electronic states, 7 runs (84 to 86 atoms): 5,622 to 17,985 s each on 16 vCPUs (AMD EPYC, AMD EPYC 9755, Intel Xeon, Intel Xeon 6975P-C).", "r²SCAN+rVV10 relaxation of a molecule in the DFT code, with the learned potential PET-MAD choosing the steps (2 atoms): 11 s on 8 vCPUs (AMD EPYC).", "r²SCAN+rVV10 single point of a molecule in the DFT code, with a search for lower electronic states (2 atoms): 17 s on 8 vCPUs (AMD EPYC).", "r²SCAN+rVV10 search for saddles and their ends in the DFT code, with the learned potential PET-MAD choosing the steps (86 atoms): 5,211 s on 16 vCPUs (Intel Xeon).", "rev-vdW-DF2 single point, with a search for lower electronic states, 2 runs (84 to 86 atoms): 652 to 849 s each on 16 vCPUs (Intel Xeon, Intel Xeon 6975P-C).", "RPBE single point, with a search for lower electronic states, 2 runs (84 to 86 atoms): 392 to 726 s each on 16 vCPUs (AMD EPYC, Intel Xeon 6975P-C).", "rev-vdW-DF2 single point of a molecule in the DFT code, with a search for lower electronic states (2 atoms): 9 s on 8 vCPUs (AMD EPYC).", "RPBE single point of a molecule in the DFT code, with a search for lower electronic states (2 atoms): 6 s on 8 vCPUs (AMD EPYC).", "rev-vdW-DF2 single points on 2 structures in the DFT code, with a search for lower electronic states (86 atoms): 2,250 s on 16 vCPUs (Intel Xeon).", "RPBE single points on 2 structures in the DFT code, with a search for lower electronic states (86 atoms): 1,638 s on 16 vCPUs (Intel Xeon).", "r²SCAN+rVV10 force constants by finite differences in the DFT code, 3 runs (84 to 86 atoms): 1,368 to 2,280 s each on 16 vCPUs (AMD EPYC).", "r²SCAN+rVV10 force constants by finite differences in the DFT code (2 atoms): 25 s on 8 vCPUs (AMD EPYC)."]}